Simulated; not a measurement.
{"what": "The least recoil energy that knocks F off a surface, as in sputtering and in the ion step of plasma atomic layer etching", "surface": "Si(110), with one H on each top Si atom, then modified (H replaced by F: 3 in the cell, or 2.4 per nm²)", "kick": "It's given to the F atom, along the outward normal.", "series": "Other records change the material, its ending, the modifier, its coverage, the kicked atoms or the angle.", "method": "Born–Oppenheimer molecular dynamics in plane-wave PAW DFT, with r²SCAN in VASP, a cutoff of 400 eV and no dipole correction. It has a shifted 2×2 mesh, Gaussian smearing of 0.08 eV, whose free energy it follows, and the PAW files F, H and Si.", "search": "The kicked atoms are given one common velocity, and the rest start still, at 0 K. Velocity Verlet moves them on VASP's forces, with no thermostat and a time step that keeps each move under about 0.1 Å. As bonds stretch, the electrons are solved again from spin-polarised starts, and a lower state is taken. A trial near the threshold then goes back to about where that state became the lower. The energy that it still gains is added to the outward motion of the kicked atoms and their ligands. A trial ends once the leading atom has turned back, or has come clear, with whatever it carries, by 2.5 Å more than the covalent radii's sum and at least 4 Å, or by 0.8 Å less once it's over the whole slab and pulled by under 0.2 eV/Å. One that does neither in 1.6 ps or 700 steps, or that nears the slab's next image, counts as not leaving. One that is clear counts as leaving if it has energy to spare. That is its kinetic energy along the normal, less the binding that remains and the numerical drift of the total energy, of which a hot molecule, or one with atoms that weren't kicked, is charged only its rise's share. The binding comes from the slab and the fragment calculated apart, each neutral and as it stands. Kicks are tried until one that takes it off and one that doesn't lie within 6%. That assumes that a stronger kick never does less, which can fail where the atom runs into others or can take them with it. Where that seemed likely, a weaker kick was tried too.", "limits": "This is one site and one direction, and counts only the first flight. What leaves is taken to be neutral, and the electrons stay in their lowest state that was found. Their total spin is free to change, which a real flight may be too quick for, and would then cost more. There are no vibrations, which would spread the threshold, and no spin–orbit coupling, which would lower it for a heavy open-shell atom. It isn't the ion energy at which sputtering begins, since an ion passes on only part of its energy, and that has to be turned outwards.", "check_against_measurements": "Three thresholds in r²SCAN were checked against electron-beam damage. A threshold's largest part is the energy to free an atom, which was checked by 24 elements' cohesive energies, without zero-point or spin–orbit terms. In r²SCAN those are a mean of 0.36 eV (6%) off, and the differences between elements 0.51 eV (25%), of which 94% have the right sign. The three thresholds meet the marks that were set beforehand, but those differences miss theirs, of 20%, so a comparison between elemental solids is rough. Its bonds to other elements weren't checked.", "slab": "F₃H₂₁Si₆₀, over 125 Å². The slab was cut from the bulk crystal, with 5 atomic layers and an H-capped back. The lowest layer and its H are held. The modified layer is the lowest, in r²SCAN+rVV10 in our DFT code, of those that learned potentials proposed after 6,195 trial structures. A plasma leaves a layer that is less ordered, and often thicker. Its lattice is r²SCAN+rVV10's, from our DFT code. Its free atoms were relaxed in r²SCAN in VASP, to a largest force of 0.04 eV/Å.", "threshold_in_r²SCAN": {"eV": 6.93, "between_eV": [6.662, 7.028], "found": "where the spare energy vanishes, by interpolation", "the_F_leaves_just_above_it_as": "F", "ratio_to_the_frozen_removal_energy": 1.2}, "the_kicked_atoms": {"about": "In r²SCAN, before the kick. Bonds are judged by distance, up to 1.25 times the covalent radii's sum, but none is counted between a compound's cations, and only one for an H on a non-metal. Bader's charges scatter by about 0.1 e between like atoms, and divide a bond between the host's own atoms unreliably.", "kicked_mass_Da": 19.0, "depth_of_the_F_under_the_highest_atom_Å": 0.0, "bonds_to_the_rest_Å": {"F–Si": [1.63]}, "Bader_charges_e": {"the_kicked_F": -0.86, "mean_of_the_atoms_that_hold_it": {"Si": 0.87}}, "the_slab's_gap_on_these_k_points_eV": 2.08}, "frozen_removal_energy": {"about": "The energy to take the kicked atoms far away with every atom frozen, theirs and the slab's, as single points on the r²SCAN structure. The slab and the free atoms are each neutral, and each the lowest that a few starting spins led to. The other methods start from r²SCAN's electronic states, and only rVV10 has long-range dispersion. Nothing relaxes, so it's more than a desorption energy.", "eV": {"r²SCAN": 5.8, "r²SCAN+rVV10": 5.84, "PBEsol": 6.16, "RPBE": 5.56, "HSE06": 5.68}, "the_methods": "agree that it costs energy", "spread_eV": 0.6, "spread_%_of_r²SCAN's": 10.3, "moments_in_r²SCAN_μB": {"free F": 1, "the slab that is left": 1.0}}, "trials_in_r²SCAN": [{"kick_eV": 6.662, "outcome": "F comes clear, but would fall back", "after_fs": 93, "steps_calculated": 66, "highest_rise_Å": 3.33, "kinetic_energy_along_the_normal_eV": 0.24, "binding_that_remains_eV": 0.6, "spare_eV": -0.4, "gained_by_changes_of_spin_state_eV": 0.04, "drift_of_the_total_energy_%_of_the_kick": 0.6}, {"kick_eV": 7.028, "outcome": "F leaves", "after_fs": 73, "steps_calculated": 53, "highest_rise_Å": 3.32, "kinetic_energy_along_the_normal_eV": 0.77, "binding_that_remains_eV": 0.58, "spare_eV": 0.14, "gained_by_changes_of_spin_state_eV": 0.04, "drift_of_the_total_energy_%_of_the_kick": 0.7}, {"kick_eV": 8.417, "outcome": "F leaves", "after_fs": 52, "steps_calculated": 41, "highest_rise_Å": 3.3, "kinetic_energy_along_the_normal_eV": 2.48, "binding_that_remains_eV": 0.57, "spare_eV": 1.88, "gained_by_changes_of_spin_state_eV": 0.03, "drift_of_the_total_energy_%_of_the_kick": 0.4}], "the_slowest_flight_that_left": {"about": "In r²SCAN, after the kick of 7.028 eV. The rise, the kinetic energy and the pull are along the normal, for the centre of mass of the kicked atoms with any ligands that hung on them, less any that have broken away. Their moment is that within the PAW spheres, which hold only part of it.", "columns": ["fs", "rise_Å", "kinetic_energy_eV", "the_cell's_potential_energy_eV", "pull_back_eV_per_Å", "moment_μB"], "rows": [[6.6, 0.54, 5.66, 1.32, 3.57, 0.0], [14.26, 1.06, 3.87, 2.87, 2.99, 0.0], [23.14, 1.57, 2.54, 4.01, 2.33, 0.0], [33.64, 2.04, 1.67, 4.84, 1.39, 0.38], [47.14, 2.55, 1.13, 5.48, 0.76, 0.48], [62.14, 3.02, 0.87, 5.75, 0.39, 0.53]], "hardest_pull_eV_per_Å": 3.57, "at_a_rise_of_Å": 0.54, "as_F_comes_clear": {"angle_from_the_normal_deg": 27, "kinetic_energy_of_its_sideways_motion_eV": 0.2, "kinetic_energy_of_the_slab_eV": 0.33, "largest_move_of_an_atom_of_the_slab_Å": 0.51}}, "least_energy_of_a_particle_that_could_give_the_kick": {"about": "By the kinematics of one elastic head-on collision, from the r²SCAN threshold. They hold only for one direct hit from behind the atom, as by an electron that has crossed a thin foil, and aren't thresholds for a plasma's ions.", "an_ion_eV": {"He": 12.1, "Ne": 6.94, "Ar": 7.94, "Kr": 11.5, "Xe": 15.7}, "an_electron_keV": 56.9}, "tests_of_the_method": {"The frozen removal energy in r²SCAN on a Γ-centred 3×3 mesh": {"eV": 5.8, "difference_eV": 0.0, "difference_%": 0.0}}, "structure": {"about": "In Å, with atoms counted from 0.", "cell": [[11.531, 0.0, 0.0], [0.0, 10.872, 0.0], [0.0, 0.0, 24.2]], "symbols": ["Si", "Si", "Si", "Si", "Si", "Si", "Si", "Si", "Si", "Si", "Si", "Si", "H", "H", "H", "H", "H", "H", "H", "H", "H", "H", "H", "H", "Si", "Si", "Si", "Si", "Si", "Si", "Si", "Si", "Si", "Si", "Si", "Si", "Si", "Si", "Si", "Si", "Si", "Si", "Si", "Si", "Si", "Si", "Si", "Si", "Si", "Si", "Si", "Si", "Si", "Si", "Si", "Si", "Si", "Si", "Si", "Si", "Si", "Si", "Si", "Si", "Si", "Si", "Si", "Si", "Si", "Si", "Si", "Si", "H", "H", "F", "H", "H", "H", "H", "F", "H", "H", "F", "H"], "positions": [[9.609, 4.077, 3.214], [9.609, 9.513, 3.214], [1.922, 4.077, 3.214], [1.922, 9.513, 3.214], [5.766, 4.077, 3.214], [5.766, 9.513, 3.214], [7.687, 0.0, 3.214], [7.687, 5.436, 3.214], [0.0, 0.0, 3.214], [0.0, 5.436, 3.214], [3.844, 0.0, 3.214], [3.844, 5.436, 3.214], [9.609, 3.203, 2.0], [9.609, 8.639, 2.0], [1.922, 3.203, 2.0], [1.922, 8.639, 2.0], [5.766, 3.203, 2.0], [5.766, 8.639, 2.0], [7.687, 0.874, 2.0], [7.687, 6.31, 2.0], [0.0, 0.874, 2.0], [0.0, 6.31, 2.0], [3.844, 0.874, 2.0], [3.844, 6.31, 2.0], [0.001, 6.794, 5.129], [0.001, 1.36, 5.127], [3.844, 6.794, 5.128], [3.844, 1.36, 5.127], [7.688, 6.795, 5.126], [7.688, 1.36, 5.126], [9.609, 2.718, 5.127], [9.61, 8.153, 5.128], [1.923, 2.719, 5.129], [1.923, 8.153, 5.126], [5.766, 2.718, 5.127], [5.765, 8.153, 5.127], [1.923, 9.518, 7.042], [1.923, 4.077, 7.05], [5.765, 9.512, 7.047], [5.765, 4.076, 7.047], [9.612, 9.512, 7.047], [9.612, 4.076, 7.047], [0.001, 5.437, 7.049], [0.001, 0.002, 7.046], [3.844, 5.437, 7.049], [3.845, 0.003, 7.046], [7.689, 5.431, 7.042], [7.689, -0.005, 7.041], [3.843, 1.36, 8.966], [3.847, 6.793, 8.972], [7.689, 1.356, 8.959], [7.689, 6.794, 8.959], [0.004, 1.36, 8.966], [0.0, 6.793, 8.972], [1.924, 8.153, 8.957], [1.924, 2.724, 8.975], [5.768, 8.155, 8.967], [5.769, 2.718, 8.967], [9.61, 8.155, 8.967], [9.609, 2.718, 8.967], [5.758, 4.078, 10.887], [5.761, 9.511, 10.89], [9.62, 4.077, 10.886], [9.616, 9.511, 10.89], [1.924, 4.093, 10.886], [1.923, 9.539, 10.854], [3.852, 10.871, 10.884], [3.845, 5.433, 10.888], [7.689, 10.844, 10.86], [7.689, 5.407, 10.857], [-0.005, 10.871, 10.884], [0.001, 5.433, 10.887], [3.841, 0.874, 12.093], [5.764, 3.199, 12.091], [7.688, 11.818, 12.164], [0.006, 11.745, 12.093], [1.923, 3.215, 12.093], [-0.001, 6.309, 12.093], [9.614, 8.635, 12.096], [7.689, 6.382, 12.161], [9.614, 3.199, 12.091], [3.848, 6.309, 12.094], [1.922, 8.572, 12.162], [5.764, 8.635, 12.096]], "held_atoms": [0, 1, 2, 3, 4, 5, 6, 7, 8, 9, 10, 11, 12, 13, 14, 15, 16, 17, 18, 19, 20, 21, 22, 23], "kicked_atoms": [74], "direction_of_the_kick": [0, 0, 1], "moves_of_over_0.2_Å_by_the_end_of_the_trial_at_7.028_eV": {"Si 50": [0.0, -0.04, 0.37], "Si 68": [0.0, 0.06, 0.51], "F 74": [-0.02, -0.86, 3.32]}}, "run_times": ["r²SCAN relaxation in VASP (84 atoms): 318 s on 32 vCPUs (AMD EPYC).", "single point in VASP (r²SCAN), 7 runs (83 to 84 atoms): 86 to 424 s each on 32 vCPUs (AMD EPYC).", "single points of a free atom or molecule in VASP, in several spin states (r²SCAN) (1 atoms): 45 s on 16 vCPUs (AMD EPYC).", "a leg of a r²SCAN trajectory in VASP, 5 runs (84 atoms): 1,959 to 4,635 s each on 32 vCPUs (AMD EPYC, Intel Xeon).", "single points in VASP (r²SCAN, r²SCAN+rVV10, PBEsol, RPBE), 2 runs (83 to 84 atoms): 135 to 177 s each on 32 vCPUs (AMD EPYC).", "single points of a free atom or molecule in VASP, in several spin states (r²SCAN, r²SCAN+rVV10, PBEsol, RPBE) (1 atoms): 59 s on 16 vCPUs (AMD EPYC).", "r²SCAN single point in VASP, with Bader's charges by critic2 (84 atoms): 92 s on 32 vCPUs (AMD EPYC).", "single points in VASP (r²SCAN, HSE06), 2 runs (83 to 84 atoms): 849 to 1,672 s each on 32 vCPUs (AMD EPYC).", "single points of a free atom or molecule in VASP, in several spin states (r²SCAN, HSE06) (1 atoms): 47 s on 16 vCPUs (AMD EPYC)."]}